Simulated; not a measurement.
{"formula": "Mn2IrTe6", "space_group": "P-31m", "property": "magnetic ground state among collinear orders", "method": {"name": "r²SCAN+rVV10", "program": "dft", "known_error": "On metals of V to Ni other than oxides and halides in our tests, it told rightly whether a magnet has a net moment or is an antiferromagnet in 82 of 96, made strong magnets' net moments 14% too large on average, and gave moments to 13 of 22 that have no magnetic order. Its competing phases and elements may have used any of our builds. Put on one zero, their energies agreed within 0.13 meV per atom in nine of ten, but about one magnetic run in fifty ended in another state."}, "notes": ["The moments are spins alone, and a site's is that within a sphere whose radius is about 0.4 of its atom's shortest bond.", "The values with spin–orbit coupling rest on a further run, with no atom moved and the spins started along c. All the others leave it out.", "Plain r²SCAN's moments in the antiferromagnetic metals that we tested were about right where the measured ones are large, but 1 to 2 μB too high where those are about 2 μB or less. Plain r²SCAN also gives moments, small or large, to many metals that have no magnetic order."], "caution": "Some of these results are doubtful; see the notes after them.", "values": {"magnetic_order": "antiferromagnetic", "kind_of_order_is_decided_in_this_method": true, "net_moment_μB_per_formula_unit": 0.0, "site_moments_μB": {"Mn": [3.64, -3.64], "Ir": [0.04, -0.04], "Te": [0.12, -0.12]}, "with_spin_orbit": {"sizes_of_spin_moments_μB": {"Mn": 3.65}}, "without_it_on_the_same_k_points": {"sizes_of_spin_moments_μB": {"Mn": 3.64}}, "list_of_orders": [{"order": "the ground state's order (spins opposed in none of the Mn–Mn pairs at 3.94 Å and all at 5.73 Å)", "energy_meV_per_magnetic_atom": -14.3}, {"order": "parallel spins", "energy_meV_per_magnetic_atom": 0}, {"order": "spins opposed in 1/3 of the Mn–Mn pairs at 3.94 Å and none at 5.73 Å", "energy_meV_per_magnetic_atom": 7.0}, {"order": "spins opposed in 1/3 of the Mn–Mn pairs at 3.94 Å and all at 5.73 Å", "energy_meV_per_magnetic_atom": 12.4}, {"order": "spins opposed in all of the Mn–Mn pairs at 3.94 Å and none at 5.73 Å", "energy_meV_per_magnetic_atom": 44}]}, "structure": {"cell": {"a": 6.862, "c": 5.694}, "sites": [["Mn", "2c", "1/3", "2/3", 0], ["Ir", "1a", 0, 0, 0], ["Te", "6k", 0.3282, 0, 0.2504]], "relaxed_in": "r²SCAN+rVV10", "starting_structure": "a calculated one from the Alexandria database"}, "ground_state": {"method": "r²SCAN+rVV10", "program": "dft", "energy_above_hull_meV_per_atom": 34}, "notes_on_the_results": {"notes": ["By their coarse meshes of k-points, the list's energies can be several meV off.", "Spins are parallel out to 3.96 Å, and opposed in all of the Mn–Mn pairs at 5.69 Å and in none at 6.86 Å. The spins form alternating (001) layers, 5.7 Å apart.", "This is the lowest state found from eight collinear starts. The list's distances and energies, per Mn, are from rougher runs with fewer k-points, on the structure relaxed from parallel spins. With the two compared states relaxed and with the full k-points, this state lies 15.0 meV per Mn below parallel spins. The list leaves out further states, from +27 up."]}}